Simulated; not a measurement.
{"formula": "BaCaHgCl6", "space_group": "P-31c", "property": "electric field gradients and quadrupole couplings", "method": {"name": "r²SCAN+rVV10", "program": "dft", "known_error": "These runs use's own PAW data, which differ from the ground state's."}, "notes": ["The gradients are for atoms at rest. Vzz is the tensor's principal value of largest size. A coupling is the size of eQVzz/h, for the isotope's tabulated quadrupole moment Q (Stone, IAEA, INDC(NDS)-0833, 2021).", "Spin–orbit coupling is left out, which can move the gradients at and beside Hg. In our tests it moved some heavy elements' by next to nothing, and Bi's in Bi₂Se₃ by over half.", "We haven't compared a gradient at Hg with measurement, so the known error doesn't cover it.", "The remaining notes are on the crystal's structure and ground state.", "The gap of a halide in r²SCAN+rVV10 is typically 25 to 35% too narrow, by our tests."], "values": {"sites": {"Ba": {"Vzz_1e21_V_per_m2": -0.28, "asymmetry": 0.0, "isotope": "137Ba", "quadrupole_coupling_size_MHz": 1.61, "highest_NQR_line_MHz": 0.805}, "Ca": {"Vzz_1e21_V_per_m2": 0.117, "asymmetry": 0.0, "isotope": "43Ca", "quadrupole_coupling_size_MHz": 0.115, "highest_NQR_line_MHz": 0.025}, "Hg": {"Vzz_1e21_V_per_m2": -0.45, "asymmetry": 0.0, "Vzz_axis": "along c", "isotope": "201Hg", "quadrupole_coupling_size_MHz": 4.2, "highest_NQR_line_MHz": 2.1}, "Cl": {"Vzz_1e21_V_per_m2": 7.44, "asymmetry": 0.66, "isotope": "35Cl", "quadrupole_coupling_size_MHz": 14.7, "highest_NQR_line_MHz": 7.86}}}, "structure": {"cell": {"a": 6.936, "c": 13.157}, "sites": [["Ba", "2b", 0, 0, 0], ["Ca", "2c", "1/3", "2/3", 0.25], ["Hg", "2d", "2/3", "1/3", 0.25], ["Cl", "12i", 0.0051, 0.3664, 0.6326]], "relaxed_in": "r²SCAN+rVV10", "starting_structure": "a calculated one from the Alexandria database"}, "ground_state": {"method": "r²SCAN+rVV10", "program": "dft", "energy_above_hull_meV_per_atom": 65, "magnetic_order": "none"}, "run_times": {"this_property": ["r²SCAN+rVV10 single point with electric field gradients (18 atoms, 75 k-points): 22 s on 4 vCPUs (Intel Xeon)."]}}